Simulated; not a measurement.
{"formula": "Ca3N2", "space_group": "R-3c", "property": "point defect", "of": {"defect": "O on N's site"}, "method": {"name": "DD-RSH-CAM supercell at one k-point, with the atoms held where r²SCAN left them after a search in PBEsol, and corrected for its size", "program": "VASP 6.6.1, with our DFT code for the band gap and the permittivities, and pydefect 0.10.1 for the correction", "known_error": "Seventeen donors' levels were 0.19 eV from measured ones on average, but the six deeper than 0.1 eV were 0.4 off and the worst 1.7."}, "notes": ["Charges from +1 to −1 were calculated, in a supercell of 60 atoms whose images lie 10.9 Å apart. There, at one mean-value k-point, away from Γ, VASP relaxed ten defect structures with PBEsol, and then, with r²SCAN, the best at each charge that the defect held. A relaxation stops, often at its first step in the second functional, once it is predicted to gain under 4 meV more in the first or 8 meV in the second, and that gain is counted. One that runs out of steps may have up to 50 meV left. The size correction (after Kumagai and Oba) uses a static permittivity of 13 to 20 by axis.", "Only the nearest neighbours are listed, so longer bonds may be left out.", "A shallow level's depth isn't the hybrid's own, since the model takes its mass and permittivity from the study in r²SCAN.", "The remaining notes are on the crystal's structure and ground state.", "A real form can lie above another if it is made at high pressure or temperature. DFT can also misrank two forms, as r²SCAN puts rutile above anatase, and hcp Co above bcc.", "The gap in r²SCAN is typically 20 to 30% too narrow, by our tests."], "caution": "Some of these results are doubtful; see the notes after them.", "structure": {"cell": {"a": 6.162, "c": 16.507}, "sites": [["Ca", "18e", 0.2991, 0, 0.25], ["N", "12c", 0, 0, 0.1461]], "relaxed_in": "r²SCAN", "starting_structure": "a calculated one from the Materials Project"}, "values": {"host_band_gap_eV": 2.02, "stable_charges": [1, 0], "further_charges_may_be_stable": true, "transition_levels": [{"charges": "+1/0", "above_valence_band_eV": 2.0, "below_conduction_band_eV": 0.02, "kind": "shallow donor"}]}, "ground_state": {"method": "r²SCAN", "program": "our DFT code", "energy_above_hull_meV_per_atom": 17, "magnetic_order": "none"}, "notes_on_the_results": {"notes": ["VASP then ran DD-RSH-CAM on two of the defect's structures and on the perfect cell, with the atoms held. Those are the states that were stable in r²SCAN or might become so, and the hybrid hasn't tested any other charge. The valence-band top is the perfect cell's highest level, moved by r²SCAN's step from its k-point to the true top, and the gap of 2.0 eV is DD-RSH-CAM's by our DFT code. DD-RSH-CAM's share of exact exchange falls from 100% at short range to 17% at long range, which is the inverse of the crystal's electronic permittivity, and is half way between at 0.4 Å.", "As the Fermi level rises through the gap, the defect's charge goes from +1 to 0. (+1/0) is shallow: no deeper state of its electron was found, and a hydrogen-like model with a calculated band mass of 0.3 free-electron masses binds it by roughly 0.018 eV. No negative state was found to be stable in the gap.", "Counting from the valence-band top, the study from r²SCAN's energies, in HSE06's gap of 1.7 eV, has (+1/0) shallow, about 0.018 eV from the conduction-band bottom by a hydrogen-like model.", "At a charge of +1, it has 6 Ca at 2.42 to 2.53 Å, where N had 6 Ca at 2.40 to 2.52 Å.", "In DD-RSH-CAM some of the charge is in a band at a charge of 0, so that state is left out.", "At a charge of −1 the extra electrons spread widely from each of the search's usual starting structures that settled in PBEsol, whose conduction band lies too low. So four distorted starting structures were relaxed again at a k-point where that band lies 0.52 eV higher. None gave a settled structure with those electrons localised in the gap. A DX centre isn't ruled out.", "These further numbers aren't settled. A state at a charge of 0 isn't counted, since some of the charge is in a band. If it is counted, then by DD-RSH-CAM's own states, at +1 and 0, (+1/0) lies 0.24 eV inside the conduction band. The energy of so spread an electron depends on the cell. At its one k-point, the perfect crystal's lowest empty level lies 0.79 eV above the conduction-band bottom, and the electron gains up to 0.29 eV by exchange with itself.", "The remaining notes are on the crystal's structure and ground state.", "The crystal lies 17 meV per atom above another structure of this formula, one from the Materials Project in space group Ia-3."]}, "run_times": {"this_property": ["Our DFT code, r²SCAN DFPT permittivity and Born charges with their ground state (10 atoms, 5×5×5 k-mesh, further k-points of its own for the field's response): 15 s on 16 vCPUs (AMD EPYC).", "Our DFT code, RPA@r²SCAN dielectric matrix at one q-point with its ground state (10 atoms, 4 k-points, 755 empty bands, 150 eV screening cutoff): 8 s on 16 vCPUs (AMD EPYC).", "Our DFT code, DD-RSH-CAM single point (10 atoms, 108 k-points): 38 s on 16 vCPUs (Intel Xeon).", "Our DFT code, DD-RSH-CAM's screened stand-in single point with band energies (10 atoms, 108 k-points, bands at 1 k-point): 52 s on 16 vCPUs (Intel Xeon).", "Our DFT code, r²SCAN single point (10 atoms, 4×4×4 k-mesh): 5 s on 4 vCPUs (Intel Xeon 6975P-C).", "Our DFT code, HSE06 single point with band energies (10 atoms, 108 k-points, bands at 1 k-point): 48 s on 16 vCPUs (Intel Xeon).", "Our DFT code, r²SCAN single point with band energies (10 atoms, 100 k-points, bands at 4 k-points): 6 s on 4 vCPUs (Intel Xeon).", "Our DFT code, r²SCAN DFPT Γ-point phonons, permittivity and Born charges with their ground state (10 atoms, 5×5×5 k-mesh, further k-points of its own for the field's response): 27 s on 16 vCPUs (AMD EPYC).", "pydefect, finite-size charge corrections, 10 runs: 2 to 3 s each on 4 vCPUs, summing to 25 s.", "Its runs, timed or not, include those on the perfect crystal, and the semilocal search for the defect's structures."]}}